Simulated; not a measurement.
{"formula": "MnSn2Br6", "space_group": "C2/m", "property": "altermagnetism and spin splitting", "method": {"name": "r²SCAN+U+rVV10 (U = 1.7 eV on Mn)", "program": "dft", "known_error": "Its classing of a given order agreed with a second analysis for all 137 antiferromagnets in our tests, so it is as sure as the calculated order and structure."}, "notes": ["These values belong to the calculated collinear order, which may well not be the real one, and another order would have others.", "The values leave out spin–orbit coupling.", "The remaining notes are on the crystal's structure and ground state.", "In our tests on five chlorides and bromides, the gap in r²SCAN with a U was up to 1.5 eV too narrow.", "r²SCAN+U+rVV10 can choose the wrong magnetic order, or give one to a crystal that really has none."], "caution": "The crystal's structure or ground state is in some doubt; see the notes after the results.", "structure": {"cell": {"a": 14.825, "b": 4.095, "c": 8.746, "beta": 88.59}, "sites": [["Mn", "2a", 0, 0, 0], ["Sn", "4i", 0.3817, 0, 0.6286], ["Br", "4i", -0.0354, 0, 0.2959], ["Br", "4i", 0.2472, 0, 0.3183], ["Br", "4i", 0.3793, 0, 0.9526]], "relaxed_in": "r²SCAN+U+rVV10 (U = 1.7 eV on Mn)", "starting_structure": "a calculated one from the Alexandria database"}, "values": {"is_altermagnet": false, "largest_spin_moment_within_a_sphere_μB": 4.53}, "ground_state": {"method": "r²SCAN+U+rVV10", "program": "dft", "energy_above_hull_meV_per_atom": 12, "magnetic_order": "antiferromagnetic"}, "notes_on_the_results": {"notes": ["In the calculated order, spins are parallel out to 4.09 Å, and opposed in all of the Mn–Mn pairs at 7.69 Å and in none at 8.19 Å. The real crystal's pattern can be another.", "It isn't an altermagnet, since a translation takes one spin's atoms to the other's, which makes the two spins' bands the same at every k-point. None of the orders that were searched is one.", "The remaining notes are on the crystal's structure and ground state.", "The crystal's relaxation moved far from the starting structure."]}}